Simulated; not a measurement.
{"material": "amorphous Si₅₀N₂₉C₁₁H₁₀ at 2.714 g/cm³", "family": "covalent amorphous films", "design": {"base": "Si", "second": "H", "second_percent": 10, "third": "N", "third_percent": 29, "fourth": "C", "fourth_percent": 11, "packing": 102}, "nominal_atomic_percent": {"C": 11.0, "H": 10.0, "N": 29.0, "Si": 50.0}, "method": "One cell of this glass, which learned potentials quenched from the melt and DFT then relaxed. One cell's values scatter about the glass's. Springs hindered gas molecules from forming while it was hot, and where there is Si they also hinder any O from bonding to C or H. The density is an input. So fast a quench leaves far more dangling bonds than a real film has, and the composition may really crystallise or unmix. VASP then calculated the cells in r²SCAN+rVV10 at one k-point, without spin. A cell counts as relaxed if no force is over 0.15 eV/Å. A learned potential proposes how the ions follow a strain or a field, and directions in which it slides are pinned. That can leave one cell's modulus a fifth too high. The moduli are Voigt's averages, an upper bound. Neighbours are counted within 0.4 Å of the sum of their covalent radii but not across four-membered rings, and their means are over the atoms other than hydrogen. The mean bond length averages each kind of bond's median, and leaves out bonds to hydrogen. The formation energy is from the elements' crystals and molecules, whose runs had their own cutoff and k-meshes, with no correction. The electrons' responses are plain r²SCAN's. The spectrum is of independent electrons on a finer mesh, with the empty bands raised by HSE06's shift. The index is at 633 nm, from ε∞ in a finite field, with that spectrum's dispersion. A defect's absorption can pull a cell's index below √ε∞.", "check_against_measurements": {"summary": "Against measurements on deposited films, at their measured densities, this method's mean error, and its root-mean-square error in a change, were: Young's modulus 15% high and 31% (9 cases, and 4 with no value); index 31% high and 76% (10 cases, and 7 with no value); dielectric constant κ 4% low and 23% (13 cases, and 1 with no value). Over amorphous materials of all sorts, they were 1% high and 2% for 50 bond lengths, and 1% high and 13% for 53 coordination numbers. The index did no better than predicting no change. No formation energy or thermal conductivity was compared.", "properties": {"Young's modulus": {"bar": "missed, with an error in a change of 31%, against a bar of 22% and 143% for predicting no change", "least_change_taken_as_resolved": "37%"}, "dielectric constant κ": {"bar": "missed, with an error in a change of 23%, against a bar of 15% and 40% for predicting no change", "least_change_taken_as_resolved": "27%"}, "mean bond length": {"bar": "missed, with an error in a change of 2.7% among films, against a bar of 2% and 22% for predicting no change", "least_change_taken_as_resolved": "4%"}, "mean coordination number": {"bar": "missed, with an error in a change of 13% (15% among films), against a bar of 10% and 69% for predicting no change", "least_change_taken_as_resolved": "17%"}}, "failed": {"refractive index": "an error in a change of 76%, against a bar of 3.5% and 18% for predicting no change"}}, "atoms_in_the_cell": {"C": 11, "H": 11, "N": 31, "Si": 53}, "density_g_per_cm3": 2.714, "youngs_modulus_gpa": 206.816, "mean_coordination": 3.642, "mean_bond_length_angstrom": 1.91, "formation_energy_ev_per_atom": -0.483, "pressure_gpa": -0.065, "bulk_modulus_gpa": 130.731, "shear_modulus_gpa": 83.641, "failures": [], "structure_from_the_learned_potential": {"cubic_cell_side_angstrom": 10.812, "positions_angstrom": {"C": [[3.517, 9.424, 5.613], [9.469, 1.297, 2.901], [10.788, 2.234, 7.891], [3.321, 5.289, 9.941], [8.647, 3.896, 1.778], [4.201, 1.229, 4.056], [4.971, 3.799, 5.294], [5.5, 4.033, 8.233], [0.923, 4.7, 1.972], [10.295, 2.036, 0.138], [6.483, 5.354, 3.191]], "H": [[3.185, 0.292, 10.179], [9.643, 4.851, 10.36], [1.785, 7.038, 3.012], [1.777, 0.283, 4.41], [2.049, 7.052, 0.658], [3.393, 8.3, 0.675], [8.076, 0.648, 8.233], [4.504, 1.728, 1.374], [8.234, 3.684, 4.358], [0.703, 5.235, 1.047], [5.002, 7.108, 0.113]], "N": [[2.973, 9.846, 2.544], [7.822, 3.196, 9.828], [7.223, 1.317, 0.892], [6.538, 10.451, 2.88], [4.411, 9.65, 8.457], [7.7, 5.744, 8.961], [0.874, 4.538, 9.332], [1.243, 7.105, 0.041], [6.855, 0.611, 5.463], [6.719, 2.357, 3.37], [5.361, 8.109, 2.527], [6.377, 8.772, 5.053], [2.017, 0.226, 7.462], [2.867, 2.579, 8.805], [7.513, 5.152, 6.19], [9.367, 5.805, 3.849], [4.481, 6.721, 4.751], [5.485, 1.356, 9.511], [3.838, 5.821, 2.073], [8.302, 0.634, 9.238], [2.435, 4.922, 4.42], [2.211, 2.65, 5.976], [4.387, 1.362, 6.982], [0.696, 4.927, 6.594], [7.966, 9.466, 0.54], [8.235, 8.227, 3.048], [5.219, 10.048, 0.522], [3.315, 5.54, 6.993], [6.034, 4.835, 0.345], [8.165, 6.595, 0.823], [10.79, 3.481, 4.259]], "Si": [[4.88, 8.146, 5.684], [6.357, 3.874, 6.549], [7.328, 5.231, 1.525], [3.132, 10.548, 4.131], [10.76, 9.73, 9.513], [8.023, 2.169, 2.228], [7.715, 1.997, 6.057], [8.481, 9.642, 9.676], [5.128, 7.99, 8.033], [4.566, 10.68, 9.883], [3.836, 5.265, 5.401], [1.212, 9.883, 2.178], [3.653, 10.545, 7.144], [3.859, 2.432, 2.515], [4.321, 5.581, 8.375], [0.332, 8.916, 4.181], [7.108, 1.678, 10.068], [9.219, 3.458, 0.089], [9.837, 1.309, 6.563], [0.851, 9.741, 7.424], [1.279, 3.963, 5.285], [9.88, 2.046, 4.436], [9.098, 7.638, 6.618], [6.71, 4.477, 9.576], [10.139, 4.495, 2.952], [7.354, 9.861, 6.013], [9.33, 7.491, 4.218], [4.221, 9.08, 1.587], [2.268, 3.681, 10.006], [1.646, 6.109, 9.495], [3.887, 2.266, 5.572], [1.81, 1.93, 7.546], [0.248, 8.441, 0.588], [1.734, 2.991, 1.485], [8.739, 8.14, 1.381], [1.873, 8.349, 5.897], [7.36, 8.591, 7.944], [6.054, 0.892, 3.949], [8.669, 5.512, 7.503], [5.037, 6.54, 3.132], [6.674, 8.838, 3.393], [1.725, 6.265, 7.101], [4.518, 5.754, 0.443], [2.259, 5.633, 2.85], [8.848, 6.512, 10.024], [9.803, 9.836, 5.887], [7.895, 5.115, 4.47], [0.059, 1.253, 1.716], [4.563, 2.363, 8.426], [5.592, 3.681, 3.484], [10.667, 4.171, 7.941], [6.749, 10.529, 1.195], [10.213, 1.179, 9.43]]}}, "structure_relaxed_by_dft": {"cubic_cell_side_angstrom": 10.812, "positions_angstrom": {"C": [[3.512, 9.422, 5.61], [9.473, 1.26, 2.883], [10.764, 2.241, 7.874], [3.3, 5.283, 9.951], [8.65, 3.891, 1.784], [4.203, 1.24, 4.042], [4.96, 3.798, 5.291], [5.488, 4.039, 8.249], [0.922, 4.708, 1.974], [10.313, 2.049, 0.116], [6.482, 5.339, 3.196]], "H": [[3.174, 0.276, 10.192], [9.661, 4.894, 10.387], [1.8, 7.074, 3.013], [1.782, 0.294, 4.417], [2.09, 7.117, 0.618], [3.405, 8.285, 0.66], [8.049, 0.654, 8.226], [4.491, 1.742, 1.35], [8.228, 3.686, 4.357], [0.706, 5.228, 1.038], [4.974, 7.122, 0.113]], "N": [[2.981, 9.824, 2.55], [7.822, 3.211, 9.843], [7.22, 1.318, 0.894], [6.537, 10.439, 2.882], [4.401, 9.63, 8.466], [7.723, 5.751, 8.967], [0.859, 4.547, 9.322], [1.259, 7.13, 0.028], [6.852, 0.598, 5.455], [6.73, 2.348, 3.373], [5.369, 8.097, 2.53], [6.388, 8.757, 5.061], [2.021, 0.229, 7.477], [2.854, 2.584, 8.804], [7.488, 5.138, 6.197], [9.381, 5.792, 3.865], [4.493, 6.714, 4.761], [5.483, 1.348, 9.509], [3.84, 5.81, 2.089], [8.285, 0.634, 9.231], [2.427, 4.934, 4.418], [2.206, 2.651, 5.971], [4.383, 1.362, 6.98], [0.693, 4.939, 6.588], [7.979, 9.464, 0.537], [8.249, 8.226, 3.056], [5.23, 10.035, 0.525], [3.308, 5.53, 6.988], [6.031, 4.858, 0.342], [8.192, 6.578, 0.842], [10.805, 3.452, 4.247]], "Si": [[4.878, 8.145, 5.689], [6.319, 3.869, 6.562], [7.327, 5.22, 1.534], [3.139, 10.553, 4.128], [10.731, 9.724, 9.512], [8.039, 2.155, 2.234], [7.681, 1.984, 6.067], [8.451, 9.654, 9.665], [5.131, 7.988, 8.043], [4.565, 10.67, 9.895], [3.83, 5.263, 5.396], [1.218, 9.886, 2.161], [3.652, 10.541, 7.144], [3.875, 2.449, 2.508], [4.294, 5.55, 8.384], [0.329, 8.945, 4.162], [7.105, 1.686, 10.07], [9.227, 3.455, 0.101], [9.808, 1.352, 6.548], [0.83, 9.765, 7.441], [1.283, 3.964, 5.279], [9.917, 1.997, 4.407], [9.148, 7.644, 6.634], [6.713, 4.491, 9.579], [10.138, 4.484, 2.947], [7.387, 9.849, 6.008], [9.361, 7.485, 4.214], [4.228, 9.061, 1.589], [2.239, 3.673, 10.012], [1.631, 6.121, 9.487], [3.88, 2.265, 5.564], [1.801, 1.932, 7.54], [0.257, 8.447, 0.582], [1.749, 2.994, 1.518], [8.747, 8.134, 1.384], [1.844, 8.38, 5.897], [7.361, 8.578, 7.943], [6.051, 0.884, 3.941], [8.649, 5.524, 7.485], [5.046, 6.531, 3.141], [6.681, 8.83, 3.397], [1.726, 6.283, 7.088], [4.501, 5.761, 0.452], [2.248, 5.66, 2.853], [8.911, 6.433, 10.062], [9.824, 9.871, 5.891], [7.888, 5.115, 4.475], [0.094, 1.284, 1.71], [4.553, 2.357, 8.429], [5.596, 3.669, 3.491], [10.652, 4.179, 7.932], [6.756, 10.525, 1.197], [10.202, 1.185, 9.424]]}}, "run_times": ["melt and quenches on learned NEPs in LAMMPS, and an anneal on PET-MAD-S 1.6, 6 runs (106 to 108 atoms): 3,116 to 5,536 s each on 4 vCPUs (AMD EPYC, Intel Xeon).", "r²SCAN+rVV10 relaxation in VASP, 6 runs (106 to 108 atoms): 480 to 809 s each on 16 vCPUs (AMD EPYC).", "r²SCAN response to a field in VASP, 4 runs (108 atoms): 1,426 to 2,338 s each on 16 vCPUs (AMD EPYC).", "r²SCAN+rVV10 force constants in VASP, 4 runs (108 atoms): 556 to 642 s each on 16 vCPUs (AMD EPYC, Intel Xeon).", "r²SCAN+rVV10 elastic constants in VASP, 6 runs (106 to 108 atoms): 681 to 1,517 s each on 16 vCPUs (AMD EPYC, Intel Xeon).", "HSE06 levels in VASP, 4 runs (108 atoms): 61 to 106 s each on 16 vCPUs (AMD EPYC, Intel Xeon).", "r²SCAN optical spectrum in VASP, 4 runs (108 atoms): 380 to 724 s each on 16 vCPUs (AMD EPYC)."]}